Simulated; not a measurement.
{"material": "Ce(111) on PtSi(011) (MnP structure)", "family": "metal films on ceramics with which they would react", "design": {"metal": "Ce(111)", "substrate": "PtSi(011)"}, "interface": "Ce(111) on PtSi(011) (MnP structure)", "metal_structure": "fcc", "model": "A clean film on a clean face, at 0 K. It is strained to a common cell with at least six of its atoms to a layer, and never to a smaller one or a multiple of that, even where the two lattices match, so it usually meets the face at many different sites. The work of adhesion is the work to part them, or twice the metal's surface energy if that is less. The contact angle follows from it by the Young–Dupré equation.", "method": "r²SCAN+rVV10 with PAW at 450 eV, in the DFT code. The learned potential PET-MAD searched for the face's reconstruction and the film's placing, and DFT relaxed the lowest that it found, with the ceramic's lower half held and the film's outer layers rigid. There is no dipole correction. Each material's crystal and surface energy, and an insulator's band edges, were calculated once beforehand, and aren't among this design's timed runs.", "check_against_measurements": {"summary": "This method failed its check. On 45 pairs that would react, changes in the work of adhesion were 1.3 J/m² from those of liquid drops, mostly read at second hand, where 0.45 was allowed and predicting none gives 0.94. Under half of the large changes had the right sign. The drops' works were divided by 0.78, for temperature. A real drop lies on the products of its reaction, while this film lies on the unreacted crystal. The angle was not scored, and the height and any barrier are unchecked.", "properties": {}}, "known_limit": "The work to part is the strained film's, while the metal's surface energy is the unstrained one. The contact angle, the cap on the work of adhesion and any interface energy therefore mix the two, and may be biased where the strain changes the film's area by over 5%, as it does in this cell. The size of that bias wasn't calculated.", "warnings": ["To fit the cell, the film is strained by over 7% in one direction, far more than a thick film would hold. The work to part is that strained film's, while the metal's surface energy, which sets the contact angle and caps the work of adhesion, is the unstrained one."], "caution": "Some of these results are doubtful; see the notes after them.", "work_of_adhesion_J_per_m2": 2.87, "work_to_part_J_per_m2": 3.27, "work_to_part_before_sides_relax_J_per_m2": 3.87, "work_to_part_by_PET_MAD_J_per_m2": 3.09, "given_back_as_sides_relax_J_per_m2": {"film": 0.43, "ceramic": 0.17}, "contact_angle_degrees": 0, "metal_surface_energy_J_per_m2": 1.44, "ceramic_surface_energy_mean_of_both_faces_J_per_m2": 1.5, "first_layer_above_highest_ceramic_atom_angstrom": 1.92, "first_layer_to_nearest_ceramic_atom": {"Ce–Si": {"least_angstrom": 2.86, "mean_angstrom": 3.03, "film_atoms": 9, "film_atoms_near_the_least": 9, "near_means_within_angstrom": 0.35}, "Ce–Pt": {"least_angstrom": 3.0, "mean_angstrom": 3.38, "film_atoms": 9, "film_atoms_near_the_least": 5, "near_means_within_angstrom": 0.35}}, "in_the_top_angstrom_of_a_cell_of_the_bare_face": "2 Si and 2 Pt", "area_angstrom2": 77.8, "film_principal_strains": [0.0318, -0.0942], "angle_as_laid_between_film_shortest_in_plane_bond_and_face_shortest_repeat_degrees": 13.9, "k_mesh": [3, 3, 1], "crystals": ["PtSi is indexed in Pnma, with a = 5.602 Å, b = 3.598 Å, c = 5.934 Å, as DFT relaxed it. It started from the Crystallography Open Database's entry 2106969, which PET-MAD relaxed first."], "structure_relaxed_by_PET_MAD": {"cell_angstrom": [[5.602, 6.94, 0.0], [-5.602, 6.94, 0.0], [0.0, 0.0, 29.607]], "elements": ["Si", "Si", "Si", "Si", "Pt", "Pt", "Pt", "Pt", "Pt", "Pt", "Pt", "Pt", "Si", "Si", "Si", "Si", "Si", "Si", "Si", "Si", "Pt", "Pt", "Pt", "Pt", "Pt", "Pt", "Pt", "Pt", "Si", "Si", "Si", "Si", "Si", "Si", "Si", "Si", "Pt", "Pt", "Pt", "Pt", "Pt", "Pt", "Pt", "Pt", "Si", "Si", "Si", "Si", "Ce", "Ce", "Ce", "Ce", "Ce", "Ce", "Ce", "Ce", "Ce", "Ce", "Ce", "Ce", "Ce", "Ce", "Ce", "Ce", "Ce", "Ce", "Ce", "Ce", "Ce", "Ce", "Ce", "Ce", "Ce", "Ce", "Ce", "Ce", "Ce", "Ce", "Ce", "Ce", "Ce", "Ce", "Ce", "Ce"], "positions_angstrom": [[1.821, 2.981, 5.501], [1.821, 9.921, 5.501], [0.982, 6.449, 5.5], [-4.62, 6.449, 5.5], [2.788, 5.042, 6.463], [-2.814, 5.042, 6.463], [0.016, 1.569, 6.464], [0.016, 8.509, 6.464], [0.04, 11.356, 6.581], [0.04, 4.416, 6.581], [-2.838, 7.888, 6.579], [2.764, 7.888, 6.579], [-1.79, 9.931, 7.358], [-1.79, 2.991, 7.358], [4.593, 6.46, 7.358], [-1.009, 6.46, 7.358], [1.74, 4.65, 8.529], [1.74, 11.59, 8.529], [-4.541, 8.12, 8.53], [1.061, 8.12, 8.53], [2.769, 6.689, 9.333], [-2.833, 6.689, 9.333], [0.032, 3.218, 9.333], [0.032, 10.158, 9.333], [-0.047, 13.054, 9.59], [-0.027, 6.118, 9.667], [-2.754, 9.588, 9.596], [2.826, 9.595, 9.675], [-1.821, 11.644, 10.506], [-1.773, 4.716, 10.537], [-0.994, 8.18, 10.525], [4.578, 8.169, 10.482], [1.76, 6.412, 11.634], [-3.758, 6.401, 11.604], [0.973, 2.961, 11.61], [1.046, 9.856, 11.611], [-2.775, 8.484, 12.288], [2.808, 8.446, 12.512], [-0.04, 5.017, 12.506], [-0.011, 11.909, 12.245], [-0.018, 7.941, 12.793], [0.017, 0.881, 12.654], [2.758, 4.405, 12.745], [-2.778, 4.453, 12.771], [3.868, 6.421, 13.589], [-1.847, 6.64, 13.79], [-1.026, 10.055, 13.664], [-1.015, 2.953, 13.55], [-0.722, 4.674, 15.891], [4.829, 8.087, 15.902], [3.478, 4.759, 16.11], [-2.71, 6.5, 16.639], [1.623, 9.784, 15.056], [1.305, 6.332, 15.007], [-3.985, 9.298, 14.937], [0.988, 12.735, 14.946], [-0.572, 8.644, 16.185], [0.649, 5.049, 18.238], [-0.441, 2.125, 18.44], [3.802, 5.934, 18.593], [-0.878, 7.48, 19.116], [-2.511, 4.112, 18.578], [2.049, 8.074, 18.313], [-2.981, 9.599, 18.226], [-4.547, 6.444, 18.753], [0.25, 10.546, 18.316], [2.137, 6.381, 21.439], [0.892, 3.296, 21.439], [-0.353, 0.212, 21.439], [0.269, 8.694, 21.439], [-0.976, 5.61, 21.439], [-2.22, 2.525, 21.439], [-1.598, 11.008, 21.439], [-2.843, 7.923, 21.439], [-4.088, 4.839, 21.439], [-0.768, 3.81, 24.107], [3.589, 7.666, 24.107], [2.344, 4.582, 24.107], [-2.636, 6.124, 24.107], [1.722, 9.979, 24.107], [0.477, 6.895, 24.107], [-4.503, 8.437, 24.107], [-0.146, 12.293, 24.107], [-1.39, 9.208, 24.107]]}, "structure_relaxed_by_DFT": {"cell_angstrom": [[5.602, 6.94, 0.0], [-5.602, 6.94, 0.0], [0.0, 0.0, 29.607]], "elements": ["Si", "Si", "Si", "Si", "Pt", "Pt", "Pt", "Pt", "Pt", "Pt", "Pt", "Pt", "Si", "Si", "Si", "Si", "Si", "Si", "Si", "Si", "Pt", "Pt", "Pt", "Pt", "Pt", "Pt", "Pt", "Pt", "Si", "Si", "Si", "Si", "Si", "Si", "Si", "Si", "Pt", "Pt", "Pt", "Pt", "Pt", "Pt", "Pt", "Pt", "Si", "Si", "Si", "Si", "Ce", "Ce", "Ce", "Ce", "Ce", "Ce", "Ce", "Ce", "Ce", "Ce", "Ce", "Ce", "Ce", "Ce", "Ce", "Ce", "Ce", "Ce", "Ce", "Ce", "Ce", "Ce", "Ce", "Ce", "Ce", "Ce", "Ce", "Ce", "Ce", "Ce", "Ce", "Ce", "Ce", "Ce", "Ce", "Ce"], "positions_angstrom": [[1.821, 2.981, 5.501], [1.821, 9.921, 5.501], [0.982, 6.449, 5.5], [-4.62, 6.449, 5.5], [2.788, 5.042, 6.463], [-2.814, 5.042, 6.463], [0.016, 1.569, 6.464], [0.016, 8.509, 6.464], [0.04, 11.356, 6.581], [0.04, 4.416, 6.581], [-2.838, 7.888, 6.579], [2.764, 7.888, 6.579], [-1.79, 9.931, 7.358], [-1.79, 2.991, 7.358], [4.593, 6.46, 7.358], [-1.009, 6.46, 7.358], [1.74, 4.65, 8.529], [1.74, 11.59, 8.529], [-4.541, 8.12, 8.53], [1.061, 8.12, 8.53], [2.769, 6.689, 9.333], [-2.833, 6.689, 9.333], [0.032, 3.218, 9.333], [0.032, 10.158, 9.333], [-0.045, 13.065, 9.604], [-0.034, 6.116, 9.643], [-2.753, 9.59, 9.579], [2.837, 9.58, 9.636], [-1.818, 11.643, 10.474], [-1.776, 4.699, 10.493], [-0.996, 8.175, 10.502], [4.584, 8.166, 10.511], [1.741, 6.394, 11.607], [-3.767, 6.383, 11.599], [0.957, 2.934, 11.609], [1.032, 9.837, 11.587], [-2.782, 8.459, 12.273], [2.811, 8.416, 12.441], [-0.064, 4.98, 12.467], [-0.015, 11.883, 12.266], [-0.019, 7.93, 12.745], [0.042, 0.86, 12.69], [2.743, 4.398, 12.656], [-2.79, 4.41, 12.677], [3.853, 6.403, 13.568], [-1.846, 6.577, 13.695], [-1.053, 10.008, 13.614], [-1.027, 2.896, 13.56], [-0.869, 4.608, 15.85], [4.644, 7.954, 16.016], [3.179, 4.582, 15.933], [-2.653, 6.539, 16.55], [1.663, 9.849, 15.037], [1.209, 6.291, 14.991], [-3.859, 9.374, 14.97], [0.97, 12.606, 15.007], [-0.522, 8.663, 16.2], [0.779, 5.384, 18.64], [-0.486, 2.158, 18.498], [3.919, 6.098, 18.698], [-0.893, 7.672, 18.779], [-2.393, 4.378, 18.755], [2.027, 8.298, 18.299], [-2.913, 10.011, 18.497], [-4.236, 6.966, 18.747], [0.255, 10.886, 18.397], [1.847, 6.177, 21.251], [0.602, 3.092, 21.251], [-0.643, 0.008, 21.251], [-0.02, 8.49, 21.251], [-1.265, 5.406, 21.251], [-2.51, 2.321, 21.251], [-1.888, 10.803, 21.251], [-3.133, 7.719, 21.251], [-4.378, 4.634, 21.251], [-1.058, 3.606, 23.919], [3.3, 7.462, 23.919], [2.055, 4.377, 23.919], [-2.925, 5.92, 23.919], [1.432, 9.775, 23.919], [0.187, 6.691, 23.919], [-4.793, 8.233, 23.919], [-0.435, 12.088, 23.919], [-1.68, 9.004, 23.919]]}, "work_of_adhesion_is_capped": "The calculated work to part is larger than the metal's own work of cohesion, so the work of adhesion is the latter. The work to part is the interface's, and a margin of under about 0.1 J/m² doesn't settle which would break first.", "notes_on_the_results": {"warnings": ["The first layer's atoms have moved sideways against one another by 0.7 Å in rms, so that layer has turned or rearranged under the rest of the film, and the results are for that structure. In PET-MAD this placing takes 3.09 J/m² to part, against a median of 3.08 for all 16.", "Relaxed from where they part, the two sides would give 3.44 J/m². The work to part is less, since a side lies lower when it's relaxed as it was first made.", "By PET-MAD's energies of known phases, these two would react, by 0.77 eV an atom. This is their contact before any new phase has grown."]}, "run_times": ["search of a film's placings with PET-MAD (84 atoms): 67 s on 16 vCPUs (AMD EPYC).", "r²SCAN+rVV10 relaxation of a slab, 7 runs (36 to 84 atoms): 2,095 to 5,285 s each on 16 vCPUs (AMD EPYC, Intel Xeon).", "r²SCAN+rVV10 relaxation of a slab, 2 runs (48 atoms): 88 to 166 s each on 16 vCPUs (AMD EPYC, Intel Xeon)."]}